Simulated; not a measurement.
{"formula": "TaNiB2", "space_group": "Pnma", "property": "Seebeck coefficient against doping and temperature", "of": {"carriers": "holes"}, "method": {"name": "Boltzmann equation at a constant relaxation time, on HSE06's bands with spin–orbit coupling, as our own script fitted them to its levels and r²SCAN's", "program": "The DFT code and BoltzTraP2 26.3.1", "known_error": "In our tests on five undoped semimetals at 300 K, it had the wrong sign in two, and missed the measured coefficients by 8 to 79 μV/K, while it gave another, Fe₂VAl, a false gap of about 1 eV. In later tests with the DFT code on ScAs and WSi₂, whose bands overlap by over 1 eV, it had the right signs, and missed their small coefficients by up to 7 μV/K. Our only test on a doped crystal whose bands overlap by over 0.1 eV in r²SCAN was Cu₃SbSe₄, which is really a semiconductor, and there it missed measured coefficients by up to 370 μV/K. Our checks add no k-points between the lines that a note describes, so a value can occasionally be off by several times what they show, above all where many bands cross near an edge, as in a supercell."}, "notes": ["Each mass is that of one parabolic band with as many holes and the same conductivity or Seebeck coefficient. Those are of the holes alone, and count the undoped crystal's own among them.", "The values without an axis are for grains of all orientations side by side.", "While one sign of carrier conducts, the coefficient depends on how the relaxation time changes with energy, and not on its length. The second set of values has scattering in proportion to the density of states, which in doped crystals missed measurements by more, nearly always falling short, and sometimes had the wrong sign. Among undoped semimetals it had the measured sign in CoSi, NbP, NbAs, TaAs and ScAs, but on r²SCAN's bands not in Fe₂VAl.", "Doping only moves the Fermi level in the static crystal's bands, which is crude at 10²¹ per cm³. Phonon drag and polarons are left out, and whether the crystal can be so doped or so heated isn't calculated."], "caution": "Some of these results are doubtful; see the notes after them.", "values": {"net_doping_per_cm3": [1e+18, 1e+19, 1e+20, 1e+21], "seebeck_coefficient_microvolt_per_K": {"300 K": [4, 4, 4, 6], "600 K": [8, 8, 9, 11], "900 K": [11, 11, 11, 14]}, "seebeck_coefficient_with_scattering_by_density_of_states_microvolt_per_K": {"300 K": [-6, -6, -7, -16], "600 K": [-12, -13, -13, -20], "900 K": [-12, -12, -13, -18]}, "seebeck_coefficient_by_axis_microvolt_per_K": {"a": {"300 K": [1, 1, 1, 1], "600 K": [2, 2, 2, 3], "900 K": [1, 1, 2, 2]}, "b": {"300 K": [5, 5, 5, 8], "600 K": [11, 11, 11, 15], "900 K": [16, 16, 16, 20]}, "c": {"300 K": [13, 13, 13, 17], "600 K": [27, 27, 28, 34], "900 K": [32, 32, 33, 39]}}, "conductivity_over_relaxation_time_1e18_per_ohm_m_s": {"300 K": [230, 230, 230, 230], "600 K": [230, 230, 230, 240], "900 K": [230, 230, 230, 240]}, "conductivity_over_relaxation_time_by_axis_1e18_per_ohm_m_s": {"a": {"300 K": [370, 370, 370, 370], "600 K": [370, 370, 370, 370], "900 K": [370, 370, 370, 370]}, "b": {"300 K": [210, 210, 210, 220], "600 K": [220, 220, 220, 230], "900 K": [220, 220, 220, 230]}, "c": {"300 K": [100, 100, 100, 110], "600 K": [100, 100, 100, 110], "900 K": [110, 110, 110, 120]}}, "undoped_seebeck_coefficient_microvolt_per_K": {"300 K": 4, "600 K": 8, "900 K": 11}, "undoped_seebeck_coefficient_with_scattering_by_density_of_states_microvolt_per_K": {"300 K": -6, "600 K": -12, "900 K": -12}, "undoped_seebeck_coefficient_by_axis_microvolt_per_K": {"a": {"300 K": 1, "600 K": 2, "900 K": 1}, "b": {"300 K": 5, "600 K": 11, "900 K": 16}, "c": {"300 K": 13, "600 K": 27, "900 K": 32}}, "undoped_conductivity_over_relaxation_time_1e18_per_ohm_m_s": {"300 K": 230, "600 K": 230, "900 K": 230}, "undoped_conductivity_over_relaxation_time_by_axis_1e18_per_ohm_m_s": {"a": {"300 K": 370, "600 K": 370, "900 K": 370}, "b": {"300 K": 210, "600 K": 220, "900 K": 220}, "c": {"300 K": 100, "600 K": 100, "900 K": 110}}, "undoped_carriers_of_each_sign_per_cm3": {"300 K": 2.8e+21, "600 K": 2.9e+21, "900 K": 3e+21}, "fermi_level_below_the_valence_band_top_eV": {"300 K": [0.64, 0.64, 0.65, 0.7], "600 K": [0.64, 0.64, 0.64, 0.69], "900 K": [0.63, 0.63, 0.63, 0.68]}, "conductivity_mass_in_electron_masses": {"300 K": [0.66, 0.66, 0.67, 0.74], "600 K": [0.68, 0.68, 0.69, 0.75], "900 K": [0.72, 0.72, 0.73, 0.78]}, "seebeck_mass_in_electron_masses": {"300 K": [1.0, 1.0, 1.1, 1.4], "600 K": [1.2, 1.2, 1.3, 1.4], "900 K": [1.3, 1.3, 1.3, 1.4]}, "highest_power_factor_over_relaxation_time_1e10_W_per_m_K2_s": {"300 K": null, "600 K": 3.1, "900 K": 4.6}, "doping_at_that_power_factor_per_cm3": {"300 K": null, "600 K": 1e+21, "900 K": 1e+21}, "seebeck_coefficient_at_that_power_factor_microvolt_per_K": {"300 K": null, "600 K": 11, "900 K": 14}, "overlap_of_these_bands_eV": 1.5}, "structure": {"cell": {"a": 5.992, "b": 3.108, "c": 8.132}, "sites": [["Ta", "4c", 0.133, 0.25, 0.1327], ["Ni", "4c", 0.0005, 0.25, 0.6159], ["B", "4c", 0.1715, 0.25, 0.8318], ["B", "4c", 0.241, 0.25, 0.4243]], "relaxed_in": "r²SCAN", "starting_structure": "a measured one from the Crystallography Open Database"}, "ground_state": {"method": "r²SCAN", "program": "dft", "energy_above_hull_meV_per_atom": 0, "magnetic_order": "none"}, "notes_on_the_results": {"notes": ["The bands are r²SCAN's, corrected by a fit to HSE06's own levels at 42 k-points. Near the edges the fit misses a point that is left out of it by about 8 meV, on average.", "The bands have an overlap of 1.50 eV. A narrow gap or an overlap can change much with the method, and these results with it. HSE06 was made self-consistent on a thin k-mesh, which can widen a narrow gap by about 0.05 eV.", "Within 0.3 eV of their top, the valence bands have maxima at a point near k = (0, 0.45, 0.44) (2 valleys) and at a point near k = (0, 0.25, 0) (2 valleys, 0.21 eV lower). Here k is in the reciprocal axes of the conventional cell. Valleys with a barrier of under 15 meV between them count as one. Where two bands cross, the interpolation can make the crossing look like a valley.", "The sums count the calculated bands' states within 1.2 eV of the band edges, with BoltzTraP2's limit on the Fermi function's argument (fd._FD_XMAX) set to 60. For the second set, our script finds the mean squared velocity at each energy in bins of 0.005 meV, on up to eight randomly shifted k-meshes.", "BoltzTraP2 interpolated the bands from 2,974 k-points that symmetry leaves distinct, and misses further points in and around the overlap by about 5 meV. The crystal's lattice planes lie up to 8.1 Å apart, so each k-point near a band edge was put on a line of 12 across the zone, at right angles to those planes. As a check, the sums were repeated with lines of half as many, and with a Fourier series that is smoother from one line to the next, and on a coarser mesh of the interpolated bands, each time with other random shifts. That changes the given tables of Seebeck coefficients and conductivities by 3% or less, with a coefficient's size taken as at least 86 μV/K and at most 500. Any that it changes by over 5%, or doesn't give, is null, as is an axis's coefficient wherever its conductivity is. So is any mass or power factor that rests on one, or itself changes by over 10%, or whose best doping isn't settled.", "If the real crystal has a gap, even HSE06 may leave it too narrow or closed, since the structure was relaxed without one, which can move the bonds that set it.", "The undoped crystal's own electrons and holes change the coefficient by 10 μV/K or more up to 10²¹ per cm³ at 300 K, up to 10²¹ at 600 K and up to 10²¹ at 900 K, and the second set's often at heavier doping and lower temperature too. Those values hang on the overlap, and on giving electrons and holes the same relaxation time.", "The undoped values hang on the overlap, and the coefficient above all on the assumption that electrons and holes have the same relaxation time. At 300, 600 and 900 K the two sets disagree even in its sign, so the bands alone don't settle it.", "The highest power factor is sought among the dopings of 10¹⁷ to 10²¹ per cm³ that give the coefficient the carriers' own sign, and leave the Fermi level within 0.5 eV of the overlap. At 600 and 900 K it is still rising at one of those limits. At 600 and 900 K its coefficient is under 100 μV/K in size, so the carriers' own conduction of heat would leave a poor thermoelectric."]}, "run_times": {"this_property": ["r²SCAN+SOC single point with band energies, 14 runs (16 atoms, 360 k-points): from 26 s (bands at 12 k-points) to 45 s (bands at 94 k-points) on 16 vCPUs (AMD EPYC), summing to 8.7 min.", "Gaussian-process model of a hybrid's correction to the bands, 3 runs: 1 to 2 s each on 4 vCPUs (Intel Xeon), summing to 5 s.", "HSE06+SOC single point with band energies, 2 runs (16 atoms, 30 k-points, light settings): 82 s (bands at 12 k-points) and 97 s (bands at 18 k-points) on 16 vCPUs (AMD EPYC).", "r²SCAN+SOC single point with band energies, 22 runs (16 atoms, 360 k-points): from 32 s to 4.2 min (both of those: bands at 99 k-points) on 16 vCPUs (Intel Xeon), summing to 35 min.", "BoltzTraP2, band interpolation and Boltzmann transport, 2 runs (16 atoms, 18 bands, 2,974 irreducible k-points): 3.1 to 3.2 min each on 16 vCPUs (AMD EPYC).", "BoltzTraP2, band interpolation and Boltzmann transport, 2 runs (16 atoms, 18 bands): 96 s (2,974 irreducible k-points) and 2.7 min (1,980 irreducible k-points) on 4 vCPUs (AMD EPYC).", "BoltzTraP2, band interpolation and search for valleys (16 atoms, 18 bands, 811 irreducible k-points): 38 s on 4 vCPUs (Intel Xeon).", "Together these used 15 vCPU-hours."]}}